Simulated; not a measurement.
{"formula": "BaSr2MnSe4", "space_group": "Cmcm", "property": "infrared spectrum", "method": {"name": "r²SCAN+rVV10, from the harmonic vibrations at Γ and the Born charges, with those charges from Berry phases, and with the electronic permittivity in HSE06", "program": "dft", "known_error": "In our tests of r²SCAN on 200 measured infrared and Raman lines of 41 crystals, half of the frequencies were within 1.6% and nine in ten within 7%, soft ones worst, but no intensity was compared with a measurement; none of those tests was on a magnet."}, "notes": ["By symmetry, the optical modes are 7Ag + 5B1g + 2B2g + 7B3g, seen in Raman spectra alone; 8B1u + 8B2u + 5B3u, seen in infrared spectra alone; and 3Au, seen in neither.", "Only a few kinds of bond are examined in naming a mode's motion, so it may also stretch others.", "The magnetic order has less symmetry than the atoms, and the modes are averaged over its domains, so any splitting that it causes is left out.", "The lines are at their harmonic, transverse frequencies, and a negative one is imaginary. Stability away from Γ wasn't calculated. Intensities are areas, averaged over directions and for a mole of the formula as it's written. A relative one has the largest as 100, and is null where symmetry forbids the line. Brackets give the direction of the field that is absorbed. Only the main shares of the kinetic energy are given.", "The remaining notes are on the crystal's structure and ground state.", "Without a U, the gap in r²SCAN+rVV10 of a compound with moments on an open d shell can be several times too narrow.", "r²SCAN+rVV10 can choose the wrong magnetic order, or give one to a crystal that really has none."], "caution": "Some of these results are doubtful; see the notes after them.", "structure": {"cell": {"a": 4.357, "b": 14.578, "c": 15.095}, "sites": [["Ba", "4c", 0, 0.1129, 0.25], ["Sr", "8f", 0, 0.3686, 0.0522], ["Mn", "4c", 0, 0.8424, 0.25], ["Se", "4a", 0, 0, 0], ["Se", "4c", 0, 0.4371, 0.25], ["Se", "8f", 0, 0.2688, 0.6249]], "relaxed_in": "r²SCAN+rVV10", "starting_structure": "a calculated one from the Alexandria database"}, "values": {"infrared_active_lines": 21, "strongest_line_cm-1": null, "as_calculated_for_the_unstable_structure": {"strongest_line_cm-1": 167, "its_intensity_km_per_mol": 262, "total_intensity_km_per_mol": 1457, "highest_polar_longitudinal_frequency_cm-1": 253, "lines": [{"frequency_cm-1": -37, "symmetry": "B1u (∥ c)", "relative_intensity": 19, "raman_active": false, "kinetic_energy": "Se 65%, Ba 30%"}, {"frequency_cm-1": 39, "symmetry": "B2u (∥ b)", "relative_intensity": 5, "raman_active": false, "kinetic_energy": "Se 89%"}, {"frequency_cm-1": 44, "symmetry": "B1g", "relative_intensity": null, "raman_active": true, "kinetic_energy": "Ba 45%, Se 39%"}, {"frequency_cm-1": 49, "symmetry": "Ag", "relative_intensity": null, "raman_active": true, "kinetic_energy": "Ba 45%, Se 38%"}, {"frequency_cm-1": 49, "symmetry": "Au", "relative_intensity": null, "raman_active": false, "kinetic_energy": "Sr 51%, Se 49%"}, {"frequency_cm-1": 52, "symmetry": "B3g", "relative_intensity": null, "raman_active": true, "kinetic_energy": "Ba 85%"}, {"frequency_cm-1": 53, "symmetry": "B1u (∥ c)", "relative_intensity": 8, "raman_active": false, "kinetic_energy": "Se 52%, Sr 44%"}, {"frequency_cm-1": 72, "symmetry": "B3u (∥ a)", "relative_intensity": 1, "raman_active": false, "kinetic_energy": "Ba 52%, Sr 30%, Se 17%"}, {"frequency_cm-1": 79, "symmetry": "B2u (∥ b)", "relative_intensity": 1, "raman_active": false, "kinetic_energy": "Sr 36%, Se 30%, Ba 25%"}, {"frequency_cm-1": 82, "symmetry": "B1u (∥ c)", "relative_intensity": 0, "raman_active": false, "kinetic_energy": "Ba 45%, Se 32%"}, {"frequency_cm-1": 85, "symmetry": "B2g", "relative_intensity": null, "raman_active": true, "kinetic_energy": "Se 74%, Sr 26%"}, {"frequency_cm-1": 87, "symmetry": "B1g", "relative_intensity": null, "raman_active": true, "kinetic_energy": "Ba 45%, Se 27%, Mn 24%"}, {"frequency_cm-1": 89, "symmetry": "B3u (∥ a)", "relative_intensity": 5, "raman_active": false, "kinetic_energy": "Se 46%, Mn 35%, Ba 17%"}, {"frequency_cm-1": 90, "symmetry": "B3g", "relative_intensity": null, "raman_active": true, "kinetic_energy": "Sr 50%, Se 49%"}, {"frequency_cm-1": 97, "symmetry": "B1g", "relative_intensity": null, "raman_active": true, "kinetic_energy": "Se 58%, Sr 26%"}, {"frequency_cm-1": 99, "symmetry": "Ag", "relative_intensity": null, "raman_active": true, "kinetic_energy": "Ba 39%, Se 26%, Sr 23%"}, {"frequency_cm-1": 99, "symmetry": "B2u (∥ b)", "relative_intensity": 13, "raman_active": false, "kinetic_energy": "Se 40%, Ba 39%, Sr 16%"}, {"frequency_cm-1": 102, "symmetry": "B3g", "relative_intensity": null, "raman_active": true, "kinetic_energy": "Se 56%, Mn 39%"}, {"frequency_cm-1": 104, "symmetry": "Au", "relative_intensity": null, "raman_active": false, "kinetic_energy": "Se 87%"}, {"frequency_cm-1": 110, "symmetry": "B3u (∥ a)", "relative_intensity": 43, "raman_active": false, "kinetic_energy": "Se 82%"}, {"frequency_cm-1": 111, "symmetry": "B3g", "relative_intensity": null, "raman_active": true, "kinetic_energy": "Se 69%, Sr 16%"}, {"frequency_cm-1": 116, "symmetry": "B1u (∥ c)", "relative_intensity": 9, "raman_active": false, "kinetic_energy": "Se 88%"}, {"frequency_cm-1": 120, "symmetry": "Ag", "relative_intensity": null, "raman_active": true, "kinetic_energy": "Sr 58%, Se 32%"}, {"frequency_cm-1": 120, "symmetry": "B2u (∥ b)", "relative_intensity": 60, "raman_active": false, "kinetic_energy": "Sr 44%, Se 43%"}, {"frequency_cm-1": 124, "symmetry": "B2g", "relative_intensity": null, "raman_active": true, "kinetic_energy": "Sr 74%, Se 26%"}, {"frequency_cm-1": 126, "symmetry": "Ag", "relative_intensity": null, "raman_active": true, "kinetic_energy": "Se 64%, Sr 27%"}, {"frequency_cm-1": 126, "symmetry": "B1g", "relative_intensity": null, "raman_active": true, "kinetic_energy": "Sr 66%, Se 31%"}, {"frequency_cm-1": 129, "symmetry": "B1u (∥ c)", "relative_intensity": 10, "raman_active": false, "kinetic_energy": "Se 71%, Mn 15%"}, {"frequency_cm-1": 147, "symmetry": "B1u (∥ c)", "relative_intensity": 58, "raman_active": false, "kinetic_energy": "Sr 57%, Se 37%"}, {"frequency_cm-1": 148, "symmetry": "B2u (∥ b)", "relative_intensity": 0, "raman_active": false, "kinetic_energy": "Se 87%"}, {"frequency_cm-1": 152, "symmetry": "B3g", "relative_intensity": null, "raman_active": true, "kinetic_energy": "Sr 59%, Se 38%"}, {"frequency_cm-1": 154, "symmetry": "Ag", "relative_intensity": null, "raman_active": true, "kinetic_energy": "Se 48%, Sr 48%"}, {"frequency_cm-1": 161, "symmetry": "B3g", "relative_intensity": null, "raman_active": true, "kinetic_energy": "Sr 69%, Se 28%"}, {"frequency_cm-1": 161, "symmetry": "B2u (∥ b)", "relative_intensity": 5, "raman_active": false, "kinetic_energy": "Se 73%"}, {"frequency_cm-1": 167, "symmetry": "B3u (∥ a)", "relative_intensity": 100, "raman_active": false, "kinetic_energy": "Se 64%, Sr 35%"}, {"frequency_cm-1": 167, "symmetry": "Au", "relative_intensity": null, "raman_active": false, "kinetic_energy": "Se 64%, Sr 36%"}, {"frequency_cm-1": 172, "symmetry": "B1u (∥ c)", "relative_intensity": 27, "raman_active": false, "kinetic_energy": "Se 69%, Sr 30%"}, {"frequency_cm-1": 175, "symmetry": "Ag", "relative_intensity": null, "raman_active": true, "kinetic_energy": "Se 49%, Sr 41%"}, {"frequency_cm-1": 182, "symmetry": "B2u (∥ b)", "relative_intensity": 62, "raman_active": false, "kinetic_energy": "Se 44%, Sr 41%"}, {"frequency_cm-1": 191, "symmetry": "B1g", "relative_intensity": null, "raman_active": true, "kinetic_energy": "Mn 56%, Se 44%", "motion": "stretches Mn–Se"}, {"frequency_cm-1": 191, "symmetry": "B3u (∥ a)", "relative_intensity": 52, "raman_active": false, "kinetic_energy": "Mn 56%, Se 44%", "motion": "stretches Mn–Se"}, {"frequency_cm-1": 229, "symmetry": "B1u (∥ c)", "relative_intensity": 46, "raman_active": false, "kinetic_energy": "Mn 58%, Se 40%", "motion": "stretches Mn–Se"}, {"frequency_cm-1": 239, "symmetry": "Ag", "relative_intensity": null, "raman_active": true, "kinetic_energy": "Mn 56%, Se 43%", "motion": "stretches Mn–Se"}, {"frequency_cm-1": 242, "symmetry": "B2u (∥ b)", "relative_intensity": 30, "raman_active": false, "kinetic_energy": "Se 47%, Mn 46%", "motion": "stretches Mn–Se"}, {"frequency_cm-1": 243, "symmetry": "B3g", "relative_intensity": null, "raman_active": true, "kinetic_energy": "Mn 54%, Se 45%", "motion": "stretches Mn–Se"}]}}, "ground_state": {"method": "r²SCAN+rVV10", "program": "dft", "energy_above_hull_meV_per_atom": 39, "magnetic_order": "antiferromagnetic"}, "notes_on_the_results": {"notes": ["Those differ slightly, which adds to the error of any difference between the runs, and can by itself fail a check.", "The field's k-mesh was a little too coarse. So HSE06's response is corrected by half of the change that PBEsol+U shows from that mesh to a converged one, since HSE06's electronic permittivity changed by about that share in our tests. Uncorrected, the mean electronic permittivity is 4.88. In our tests HSE06's electronic permittivity was 5% below the measured one in MnO, and 7 to 25% below PBEsol+U's in four oxides.", "No line or strength counts as a value, since the structure is unstable.", "The Born charges, as means over directions and each element's atoms, are 2.68 for Ba, 2.32 for Sr, 1.73 for Mn and −2.26 for Se. A line's dipole needn't follow from the mean Born charges, since their principal values run from −2.90 to −1.69 for Se.", "An imaginary frequency means that in r²SCAN+rVV10 the crystal would distort along that vibration. Moving the atoms along the vibration at 37i cm⁻¹ would lower the space group to Cmc2_1."]}, "run_times": {"this_property": ["r²SCAN+rVV10 finite-difference Γ-point phonons with their ground state (32 atoms, 20 k-points, spin-polarised): 8.2 min on 16 vCPUs (AMD EPYC).", "r²SCAN+rVV10 single point with Berry-phase polarisation, 28 runs (32 atoms, 32 k-points, spin-polarised): 23 s to 2.3 min each on 16 vCPUs, summing to 41 min.", "HSE06 single point (32 atoms, 6 k-points, spin-polarised): 3.1 min on 16 vCPUs (Intel Xeon).", "HSE06 DFPT permittivity and Born charges with their ground state (32 atoms, 6 k-points, spin-polarised): 88 min on 32 vCPUs (Intel Xeon).", "PBEsol+U single point (32 atoms, 12 k-points, spin-polarised): 40 s on 4 vCPUs (AMD EPYC).", "PBEsol+U single point (32 atoms, 48 k-points, spin-polarised): 40 s on 16 vCPUs (Intel Xeon).", "PBEsol+U single point with band energies, 3 runs (32 atoms, 48 k-points, spin-polarised): from 35 s (bands at 30 k-points) to 49 s (bands at 10 k-points) on 16 vCPUs, summing to 2.2 min.", "PBEsol+U DFPT permittivity and Born charges with their ground state (32 atoms, 6 k-points, spin-polarised): 10 min on 16 vCPUs (Intel Xeon).", "PBEsol+U DFPT permittivity and Born charges with their ground state (32 atoms, 20 k-points, further k-points of its own for the field's response, spin-polarised): 6.3 min on 16 vCPUs (Intel Xeon).", "Together these used 66 vCPU-hours."]}}